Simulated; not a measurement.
{"formula": "NaYSi2O6", "space_group": "P2_1/c", "property": "spin–orbit splittings at the band edges", "method": {"name": "r²SCAN with spin–orbit coupling", "program": "dft", "known_error": "In our tests on 11 semiconductors with no atom heavier than tellurium, r²SCAN's split-off energies were typically 5% under the measured ones (in Carrier and Wei, arXiv:cond-mat/0403409), while its gaps are usually too narrow, and its spin splittings have had only one test against measurement (Sakano et al., arXiv:1205.3005)."}, "notes": ["The bands, and so the gap, were made self-consistent with spin–orbit coupling, with no atom moved.", "The crystal has an inversion, which with time reversal keeps every level twofold, so no band's spins are split.", "Coordinates of k are in the reciprocal axes of the conventional cell.", "The remaining notes are on the crystal's structure and ground state.", "The gap in r²SCAN is typically 20 to 30% too narrow, by our tests."], "structure": {"cell": {"a": 5.411, "b": 13.73, "c": 7.6, "beta": 109.7}, "sites": [["Na", "4e", 0.1347, 0.2287, 0.0519], ["Y", "4e", 0.0179, 0.5069, 0.752], ["Si", "4e", 0.4192, 0.637, 0.0673], ["Si", "4e", 0.4297, 0.6406, 0.6431], ["O", "4e", 0.2007, 0.5615, 0.0808], ["O", "4e", 0.2124, 0.5668, 0.5152], ["O", "4e", 0.2659, 0.1355, 0.8327], ["O", "4e", 0.2846, 0.1232, 0.3022], ["O", "4e", 0.3167, 0.7484, 0.0816], ["O", "4e", 0.3867, 0.6222, 0.8452]], "relaxed_in": "r²SCAN", "starting_structure": "a calculated one from the Materials Project"}, "values": {"r²SCAN_gap_without_the_coupling_eV": 5.46, "r²SCAN_gap_with_the_coupling_eV": 5.46, "valence_top_at": "zone-boundary point k = (0, 0.5, 0.5)", "conduction_bottom_at": "Γ", "valence_spin_splitting_meV": 0, "valence_spin_splitting_coefficient_α_eV_Å": 0, "conduction_spin_splitting_meV": 0, "conduction_spin_splitting_coefficient_α_eV_Å": 0}, "ground_state": {"method": "r²SCAN", "program": "dft", "energy_above_hull_meV_per_atom": 5, "magnetic_order": "none"}, "notes_on_the_results": {"notes": ["Without the coupling, neither edge is a threefold level that lies clear of the other bands, so no split-off energy is given."]}, "run_times": {"this_property": ["r²SCAN+SOC single point with band energies (40 atoms, 20 k-points, with a search for the band edges): 36 min on 16 vCPUs (Intel Xeon)."]}}